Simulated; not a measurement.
{"formula": "Rb3Y3NpO8", "space_group": "R-3m", "property": "Bader charges", "method": {"name": "r²SCAN+U (U = 1 eV on Np), with Bader's analysis of the density", "program": "our DFT code", "known_error": "In our tests on over 100 crystals, our DFT code's and VASP's mean charges of an element differed by 0.01 e in the median, and by about 0.3 e at most, in perchlorates, where our DFT code's match a calculation with all the electrons."}, "notes": ["Sites are numbered by element in the order of the structure's list, and are given only where an element's atoms differ by 0.05 e or more.", "A Bader charge is not an oxidation state: in a salt it's usually smaller, and in an alloy it also counts how the atoms share the space.", "Our own script averages the atoms' charges, and gives any maximum of the density on a bond between two like atoms of a non-metal or metalloid to those atoms.", "The values leave out spin–orbit coupling.", "The remaining notes are on the crystal's structure and ground state.", "The ground state's moments on neptunium are the spins alone, without the orbital moments that spin–orbit coupling brings. The real moments on neptunium, and their order, may be quite different, or they may vanish.", "With spin–orbit coupling a gap in r²SCAN+U is usually too narrow, so it needn't be nearer the real one than the gap without.", "r²SCAN+U can choose the wrong magnetic order, or give one to a crystal that really has none."], "caution": "The crystal's structure or ground state is in some doubt; see the notes after the results.", "values": {"mean_charges_e": {"Rb": 0.83, "Y": 2.19, "Np": 2.39, "O": -1.43}, "charges_of_unlike_sites_e": {"O1": -1.49, "O2": -1.41}, "mean_basin_volumes_Å3": {"Rb": 24.9, "Y": 13.1, "Np": 16.6, "O": 17.3}}, "structure": {"cell": {"a": 6.969, "c": 19.771}, "sites": [["Rb", "9d", 0.5, 0, 0.5], ["Y", "9e", 0.5, 0, 0], ["Np", "3a", 0, 0, 0], ["O", "6c", 0, 0, 0.2766], ["O", "18h", 0.163, 0.837, 0.0557]], "relaxed_in": "r²SCAN+U (U = 1 eV on Np)", "starting_structure": "a calculated one from the Alexandria database"}, "ground_state": {"method": "r²SCAN+U", "program": "our DFT code", "energy_above_hull_meV_per_atom": 25, "magnetic_order": "ferromagnetic", "kind_of_order_is_decided_in_this_method": false}, "notes_on_the_results": {"notes": ["The basins leave out 3% of the cell, where the density is under 0.001 electrons per bohr³.", "The remaining notes are on the crystal's structure and ground state.", "The magnetic order is undecided, since the lowest states are too close to rank with confidence.", "The gap depends on the order: in r²SCAN+U and on the same k-points, another state, with opposed spins and no net moment, has a gap that is 0.14 eV wider."]}, "run_times": {"this_property": ["Our DFT code, r²SCAN+U single point with Bader charges (15 atoms, 200 k-points, spin-polarised): 91 s on 16 vCPUs (Intel Xeon)."]}}